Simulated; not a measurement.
{"formula": "LiTi2O4", "space_group": "Fd-3m", "property": "sound speeds, the Debye temperature, and rough estimates of the thermal conductivity", "method": {"name": "Christoffel's equation for sound, starting from the crystal as relaxed in BEEF-vdW", "program": "VASP 6.6.1", "run_in": "BEEF-vdW", "by_quantity": ["Debye temperature, longitudinal speed of sound, transverse speed of sound: BEEF-vdW, from the elastic constants"], "in_general": "The elastic constants, from strained cells in the ground state's own method, give the speeds and the Debye temperature. Cahill's model gives the conductivity of a glass, and Slack's formula a rough one for the crystal, with no scattering calculated and the anharmonicity guessed from Poisson's ratio. In our test on 51 measured crystals, with r²SCAN's elastic constants, Slack's was typically off by a factor of 2.6, either way. The ground state's own program gives the stresses. Our own scripts fit the elastic constants to them, and apply the published formulas."}, "values": {"longitudinal_sound_speed_of_a_polycrystal_in_km/s": 7.78, "shear_sound_speed_of_a_polycrystal_in_km/s": 4.33, "Debye_mean_of_the_sound_speeds_in_km/s": 4.8, "highest_sound_speed_in_any_direction_in_km/s": 8.14, "lowest_sound_speed_in_any_direction_in_km/s": 3.71, "acoustic_impedance_of_a_polycrystal_in_MRayl": 28.4, "Debye_temperature_from_the_elastic_constants_in_K": 646, "least_lattice_thermal_conductivity_at_300_K_by_Cahill's_model_in_W/(m_K)": 1.42, "lattice_thermal_conductivity_at_300_K_by_Slack's_formula_in_W/(m_K)": null}, "structure": {"origin_choice": 2, "cell": {"a": 8.463}, "sites": [["Li", "8a", 0.125, 0.125, 0.125], ["Ti", "16d", 0.5, 0.5, 0.5], ["O", "32e", 0.2624, 0.2624, 0.2624]], "relaxed_in": "BEEF-vdW", "starting_structure": "a measured one from the Crystallography Open Database"}, "notes_on_the_results": {"notes": ["Sound, from the elastic constants by VASP's BEEF-vdW: in a polycrystal 7.78 km/s lengthwise and 4.33 in shear, from a bulk modulus of 130 GPa, a shear modulus of 68.6 GPa and a density of 3.65 g/cm³. Its acoustic impedance is 28.4 MRayl.", "The three waves' speeds in km/s are 7.34, 4.81 and 4.81 along a. Over all directions they range from 3.71 to 8.14.", "Debye temperature: 646 K, from a mean speed of 4.80 km/s, which is over the single crystal's directions and weights the slowest waves most.", "Cahill's model gives 1.42 W/(m K) at 300 K for the conductivity that its lattice would have as a glass, which is roughly the least that it could have.", "In BEEF-vdW it is a metal, whose electrons carry and scatter heat, so Slack's estimate is left out."]}, "run_times": {"this_calculation": ["The learned potential PET-OMat, finite-difference Hessian to precondition DFT's relaxation, 2 runs (14 atoms): 10 s each on 4 vCPUs (AMD EPYC).", "VASP, BEEF-vdW relaxation in a fixed cell for the elastic constants, 2 runs (14 atoms, 10×10×10 k-mesh): 12 min (3 steps) and 29 min (4 steps) on 16 vCPUs.", "Together these used 11 vCPU-hours."]}}